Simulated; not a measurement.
{"formula": "TiMoTe3F", "space_group": "P3m1", "property": "surface energy and band edges", "of": {"face": "(0 0 0 1)", "terminations": ["Te, with Ti at 1.87 Å beneath it as cut", "Te, with Mo at 1.82 Å, Te at 3.64 Å and F at 6.39 Å beneath it as cut"]}, "method": {"name": "r²SCAN+rVV10 on a slab", "program": "dft"}, "notes": ["Those differ slightly, which adds to the error of any difference between the runs, and can by itself fail a check.", "The cut breaks no bond between nearest neighbours.", "The slab's two sides differ, so its energy and stress are their means, and any pair of numbers is in the order of the terminations.", "The slab is bare and stoichiometric. A learned potential (PET-OMat) chose its cut.", "The values leave out spin–orbit coupling.", "The remaining notes are on the crystal's structure and ground state.", "Without a U, the gap in r²SCAN+rVV10 of a compound with moments on an open d shell can be several times too narrow.", "With spin–orbit coupling a gap in r²SCAN+rVV10 is usually too narrow, so it needn't be nearer the real one than the gap without.", "r²SCAN+rVV10 can choose the wrong magnetic order, or give one to a crystal that really has none."], "caution": "Some of these results are doubtful; see the notes after them.", "values": {"mean_surface_energy_J_per_m2": null, "ionisation_energy_eV": null, "electron_affinity_eV": null}, "structure": {"cell": {"a": 3.475, "c": 12.886}, "sites": [["Ti", "1a", 0, 0, 0], ["Mo", "1b", "1/3", "2/3", 0.4371], ["Te", "1a", 0, 0, 0.2966], ["Te", "1a", 0, 0, 0.5787], ["Te", "1b", "1/3", "2/3", 0.8548], ["F", "1b", "1/3", "2/3", 0.0824]], "relaxed_in": "r²SCAN+rVV10", "starting_structure": "a calculated one, made by putting other elements into a structure from the Materials Project or the Crystallography Open Database and relaxing it with the learned potential PET-OMat", "slab": {"atoms": 12, "thickness_A": 25.8, "surface_cell": {"a": 3.48, "b": 3.48, "gamma": 120.0}}}, "ground_state": {"method": "r²SCAN+rVV10", "program": "dft", "energy_above_hull_meV_per_atom": 229, "magnetic_order": "ferromagnetic", "kind_of_order_is_decided_in_this_method": false}, "notes_on_the_results": {"notes": ["As cut, the slab seems to have an electric field inside, from a polar cut or from charge that passes between its sides, and it wasn't relaxed. Another termination of this face needn't have one. Such a field tilts a slab's levels, and makes its energy depend on its thickness. So its figures are unreliable, and none is given as a value.", "The remaining notes are on the crystal's structure and ground state.", "The crystal's relaxation moved far from the starting structure.", "The magnetic order is undecided, since the lowest states are too close to rank with confidence."], "on_the_method": {"known_error": "None applies, since it gives no value."}}, "run_times": {"this_property": ["The learned potential PET-OMat, first guess at the structure, which DFT may not use (6 atoms): 14 s on 4 vCPUs (AMD EPYC).", "The learned potential PET-OMat, screening and relaxations of candidate slabs (at most 96 atoms, 13 faces): 5.1 min on 16 vCPUs (AMD EPYC).", "r²SCAN+rVV10 single point, 3 runs (spin-polarised): from 18 s (6 atoms, 243 k-points) to 46 s (12 atoms, 81 k-points, cell with vacuum) on 4 vCPUs (Intel Xeon), summing to 1.7 min.", "r²SCAN+rVV10 single point, 3 runs (spin-polarised): from 21 s to 38 s (both of those: 12 atoms, 256 k-points, cell with vacuum) on 16 vCPUs (Intel Xeon), summing to 84 s.", "r²SCAN+rVV10 single point with band energies, 2 runs (6 atoms, bands at 1 k-point, spin-polarised): 13 s (72 k-points) and 19 s (225 k-points) on 4 vCPUs (Intel Xeon).", "HSE06 single point with band energies (6 atoms, 72 k-points, bands at 4 k-points, spin-polarised): 49 s on 16 vCPUs (AMD EPYC).", "PBEsol+U single point, 2 runs (6 atoms, 36 k-points, spin-polarised): 9 to 15 s each on 4 vCPUs (AMD EPYC).", "PBEsol+U search for the lowest filling of the orbitals (6 atoms, 36 k-points, spin-polarised, light settings): 1.7 min on 4 vCPUs (AMD EPYC).", "PBEsol+U single point, 2 runs (6 atoms, 36 k-points, spin-polarised): 10 to 14 s each on 4 vCPUs (AMD EPYC).", "HSE06 single point with band energies (6 atoms, 72 k-points, bands at 4 k-points, spin-polarised): 2.6 min on 16 vCPUs (AMD EPYC).", "Together these used 3.0 vCPU-hours.", "These runs were for 2 cuts of its faces together."]}}